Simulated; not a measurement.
{"film": "amorphous In–Ga oxide (In:Ga = 1:2)", "defect": "an oxygen vacancy", "method": "Plane-wave PAW DFT in VASP 6.6.1, with the potentials In_d, Ga_d_GW, Zn, O and H, at 450 eV, in a periodic amorphous cell of about 72 metal atoms, made self-consistent at the one k-point (¼, ¼, ¼). Each run begins with a rough one in PBEsol, which in a charged cell gives a BRMIX warning, as it starts from neutral atoms. Every run is a single point at a structure that r²SCAN relaxed in our DFT code, in a cell that a learned potential had quenched. A defect's structure is a minimum from a search about one site. It needn't be the lowest there, nor its charge the stable one. The cell has one defect for about 100 O, and a uniform background cancels any charge. Its O are matched to the perfect film's by the least movement, which also names any vacant site, and a distance from the defect is from the nearest of that site and its H. The O K edge is the absorption of X-rays by one O's 1s electron, in the dipole approximation, as the mean of three polarisations. The cell is made self-consistent, without spin, with a whole 1s electron or half of one taken from that O and from the cell, in the meta-GGA r²SCAN or LAK. With that density held, the empty levels are found at four special k-points. A line's energy is its level, plus the cost in total energy of the whole hole in the same functional, plus one constant for each method, which puts crystalline ZnO's highest peak at 537.6 eV, the median of seven published spectra, which span 1.1 eV. Lines are Gaussians, 1 eV wide at half height, and there are no vibrations or excitations of a second electron. Everything is for 528 to 548 eV. The edge is where the cross-section first reaches 0.25 Mb, the mean energy is weighted by it, and a peak is a maximum that stands out by 3% of the highest. An initial-state shift is the depth of r²SCAN's 1s level with no hole, less the mean in the perfect cell. For that, the levels of the half of the atoms that lie furthest from the defect are aligned with the perfect cell's. The O is the hydroxyl's, or at a vacancy the one within 4 Å whose level the vacancy changes most, up or down. It's compared with the O at the same site of the perfect film. A film's spectrum would be the mean over all its O. The initial-state shifts aren't corrected for the charged defect's periodic images or background. In, Ga and Zn count as bonded to O within 2.65, 2.35 and 2.5 Å, and to H within 2.45, 2.2 and 2.25, and H to O within 1.3.", "film's_making": "The film is modelled by 8 cubic, periodic and stoichiometric cells of 180 atoms, with no surface and no hydrogen of their own. A learned potential cooled each from a melt, at 10 K/ps from 1,900 to 700 K, at no pressure. r²SCAN relaxed the cells to zero pressure, though a cube keeps a shear stress of about 1 GPa, and aged them: it put a vacancy (neutral, and +2) or a proton at each O, or a hydride beside each metal atom, relaxed, undid that and relaxed again, and kept any form that was over 0.04 eV lower with no O–O or metal–metal bond. A wider search can still find lower ones. A sputtered or ALD film isn't made so, and its structure may differ.", "known_errors": "At three sites in r²SCAN with a whole hole, a 3×3×3 mesh in place of the four k-points changed the cross-section by 1% on average, and moved the edge and peaks by at most 0.1 eV, though a faint peak can come or go. No larger cell was tried, and no second code has repeated a spectrum.", "lab_check": "Six measured peaks of crystalline β-Ga₂O₃, In₂O₃ and Mg(OH)₂ were compared with our nearest ones. On the scale that we had fixed beforehand, from the highest peaks of ZnO and MgO, r²SCAN's with a whole hole were 1.0 eV off on average, or 30% of the peaks' spacing, which misses our bar of 15%. That matched different peaks of MgO, so after seeing the spectra we set the scale here on ZnO alone. On it the miss is 0.5 eV (15%) with a whole hole in either functional, which is no fresh test. Half a hole does as well on the oxides, but gives no separate first peak in the hydroxide. The heights weren't checked, and we found no measured spectrum of a film like these or of a defect.", "series": "O K edges: oxygen vacancies in amorphous In–Ga oxide (In:Ga = 1:2)", "cell": {"name": "cell 1, site 140", "atoms_with_no_defect": "In24 Ga48 O108", "side_Å": 13.02, "film's_density_g/cm³": 5.82}, "charge": "+2", "metals_about_the_vacant_site_in_the_perfect_film": "InGa2", "atoms_within_4_Å_of_the_defect_or_described_below,_by_their_numbers_in_this_cell,_xyz_in_Å": "the vacant site: 0.00 0.00 0.00; O 130: 1.04 -0.73 -0.78; In 22: 0.23 1.11 -1.53; Ga 24: -0.21 -2.02 -0.13; O 96: -1.77 1.03 -0.30; O 168: 0.17 0.11 2.11; Ga 69: -1.49 0.37 1.50; O 160: -1.86 -1.39 0.73; O 178: 0.72 -2.37 1.41; O 115: -1.67 -1.63 -2.10; O 125: 1.37 2.68 -0.94; In 8: -3.10 -0.61 -0.95; O 177: -1.27 1.03 -2.97; O 121: -0.31 2.65 2.14; In 5: 3.25 -0.94 -0.67; Ga 39: 0.85 1.50 3.09; Ga 37: 0.62 -1.51 3.15; O 111: 0.83 -1.18 -3.42; Ga 50: -0.99 -0.68 -3.57; Ga 44: -2.69 2.43 -1.20; O 133: 3.75 0.72 0.63; O 88: -0.59 -3.76 -0.70; In 0: 0.52 3.82 0.60; O 134: -2.79 1.18 2.45", "about_this_form": ["A wider search in r²SCAN has since found a lower form at this site and charge.", "The film doesn't go back once this defect is undone, so its changes include a lasting rearrangement."], "O": "atom 96", "is": "the most changed O within 4 Å", "neighbours_(and_how_many_O_each_metal_has)": "Ga at 1.91 Å (5 O), Ga at 1.93 Å (4 O), In at 2.21 Å (6 O), In at 2.35 Å (5 O)", "from_the_defect_Å": 2.06, "in_the_perfect_film": "Ga at 1.86 Å (6 O), Ga at 1.96 Å (6 O), In at 2.10 Å (6 O), Ga at 2.16 Å (5 O)", "moved_from_there_Å": 0.78, "initial-state_shift_in_r²SCAN_eV": 0.94, "of_which_the_change_from_the_perfect_film_eV": 1.02, "absorption_in_the_perfect_film": {"cross-section_in_Mb_at_every_0.5_eV_from_528_eV": {"r²SCAN, whole hole": "0.00 0.00 0.00 0.00 0.00 0.00 0.01 0.04 0.11 0.27 0.49 0.68 0.75 0.85 0.86 0.79 0.75 0.60 0.48 0.48 0.58 0.69 0.71 0.75 0.88 0.95 0.93 0.90 0.83 0.68 0.60 0.67 0.69 0.58 0.48 0.39 0.34 0.32 0.29 0.26 0.24", "r²SCAN, half a hole": "0.00 0.00 0.00 0.00 0.00 0.01 0.03 0.07 0.15 0.30 0.52 0.66 0.70 0.76 0.79 0.85 0.85 0.69 0.55 0.54 0.60 0.63 0.67 0.82 0.97 1.05 1.08 1.07 0.96 0.82 0.83 0.95 0.93 0.79 0.66 0.56 0.49 0.42 0.36 0.31 0.29", "LAK, whole hole": "0.00 0.00 0.00 0.00 0.00 0.00 0.01 0.04 0.12 0.27 0.48 0.65 0.70 0.81 0.83 0.79 0.74 0.57 0.46 0.46 0.55 0.65 0.68 0.71 0.82 0.90 0.89 0.86 0.81 0.66 0.57 0.62 0.67 0.59 0.49 0.40 0.34 0.31 0.29 0.26 0.24"}, "peaks_in_eV_(and_Mb)": {"r²SCAN, whole hole": "534.7 (0.89), 540.6 (0.95), 543.8 (0.70)", "r²SCAN, half a hole": "535.8 (0.87), 541.1 (1.09), 543.7 (0.97)", "LAK, whole hole": "534.8 (0.84), 540.7 (0.91), 543.9 (0.67)"}, "edge_eV": {"r²SCAN, whole hole": 532.45, "r²SCAN, half a hole": 532.36, "LAK, whole hole": 532.45}, "mean_energy_eV": {"r²SCAN, whole hole": 539.49, "r²SCAN, half a hole": 539.91, "LAK, whole hole": 539.53}}, "absorption_with_the_defect": {"cross-section_in_Mb_at_every_0.5_eV_from_528_eV": {"r²SCAN, whole hole": "0.00 0.00 0.00 0.00 0.00 0.00 0.00 0.01 0.05 0.21 0.54 0.87 1.10 1.30 1.21 0.86 0.71 0.81 0.84 0.72 0.67 0.68 0.65 0.62 0.60 0.57 0.56 0.55 0.50 0.45 0.39 0.34 0.33 0.33 0.31 0.29 0.30 0.33 0.34 0.33 0.31", "r²SCAN, half a hole": "0.00 0.00 0.00 0.00 0.00 0.00 0.01 0.04 0.12 0.29 0.53 0.76 0.94 1.11 1.13 0.93 0.94 1.07 1.00 0.89 0.89 0.88 0.82 0.77 0.76 0.73 0.72 0.70 0.65 0.56 0.47 0.43 0.44 0.41 0.35 0.35 0.37 0.38 0.37 0.36 0.37", "LAK, whole hole": "0.00 0.00 0.00 0.00 0.00 0.00 0.00 0.01 0.06 0.22 0.54 0.84 1.08 1.27 1.16 0.83 0.72 0.79 0.79 0.69 0.65 0.65 0.61 0.59 0.58 0.55 0.53 0.52 0.48 0.44 0.39 0.33 0.31 0.32 0.32 0.29 0.30 0.33 0.33 0.32 0.31"}, "peaks_in_eV_(and_Mb)": {"r²SCAN, whole hole": "534.6 (1.32), 536.8 (0.85)", "r²SCAN, half a hole": "534.8 (1.16), 536.6 (1.07)", "LAK, whole hole": "534.6 (1.28), 536.7 (0.81)"}, "edge_eV": {"r²SCAN, whole hole": 532.57, "r²SCAN, half a hole": 532.42, "LAK, whole hole": 532.56}, "mean_energy_eV": {"r²SCAN, whole hole": 538.58, "r²SCAN, half a hole": 538.87, "LAK, whole hole": 538.59}}, "change_from_the_perfect_film_eV": {"edge": {"r²SCAN, whole hole": 0.13, "r²SCAN, half a hole": 0.05, "LAK, whole hole": 0.11}, "mean energy": {"r²SCAN, whole hole": -0.91, "r²SCAN, half a hole": -1.04, "LAK, whole hole": -0.94}}, "run_times": ["r²SCAN ground state, with core levels and field gradients, in VASP, 2 runs (179 to 180 atoms): 533 to 556 s each on 16 vCPUs (AMD EPYC).", "r²SCAN single point with a core hole, and its absorption at that density, in VASP, 2 runs (179 to 180 atoms): 3,190 to 3,799 s each on 16 vCPUs (AMD EPYC).", "r²SCAN single point with half a core hole, and its absorption at that density, in VASP, 2 runs (179 to 180 atoms): 1,595 to 2,447 s each on 16 vCPUs (AMD EPYC).", "LAK single point with a core hole, and its absorption at that density, in VASP, 2 runs (179 to 180 atoms): 2,300 to 4,360 s each on 16 vCPUs (AMD EPYC, Intel Xeon).", "LAK ground state, with core levels and field gradients, in VASP, 2 runs (179 to 180 atoms): 874 to 902 s each on 16 vCPUs (Intel Xeon)."]}